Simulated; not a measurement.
{"formula": "Ba3BAsS7", "space_group": "Pnma", "property": "spin–orbit splittings at the band edges", "method": {"name": "r²SCAN with spin–orbit coupling", "program": "dft", "known_error": "In our tests on 11 semiconductors with no atom heavier than tellurium, r²SCAN's split-off energies were typically 5% under the measured ones (in Carrier and Wei, arXiv:cond-mat/0403409), while its gaps are usually too narrow, and its spin splittings have had only one test against measurement (Sakano et al., arXiv:1205.3005)."}, "notes": ["The bands, and so the gap, were made self-consistent with spin–orbit coupling, with no atom moved.", "The crystal has an inversion, which with time reversal keeps every level twofold, so no band's spins are split.", "Coordinates of k are in the reciprocal axes of the conventional cell.", "The remaining notes are on the crystal's structure and ground state.", "The gap in r²SCAN+rVV10 is typically 20 to 30% too narrow, by our tests."], "structure": {"cell": {"a": 8.868, "b": 6.652, "c": 21.18}, "sites": [["Ba", "4c", 0.009, 0.25, 0.103], ["Ba", "4c", 0.4085, 0.25, 0.7757], ["Ba", "4c", 0.4882, 0.25, 0.0761], ["B", "4c", 0.2629, 0.25, 0.2279], ["As", "4c", 0.2352, 0.25, 0.9425], ["S", "4c", 0.0807, 0.25, 0.8638], ["S", "4c", 0.2094, 0.25, 0.3113], ["S", "4c", 0.4734, 0.25, 0.9186], ["S", "8d", 0.2103, 0.5136, 0.0007], ["S", "8d", 0.2178, 0.5178, 0.6834]], "relaxed_in": "r²SCAN+rVV10", "starting_structure": "a guess, made by putting other elements into another crystal's structure, and relaxing or resizing it with learned potentials"}, "values": {"r²SCAN_gap_without_the_coupling_eV": 1.78, "r²SCAN_gap_with_the_coupling_eV": 1.78, "valence_top_at": "near k = (0.17, 0, 0)", "conduction_bottom_at": "near k = (0.26, 0, 0)", "valence_spin_splitting_meV": 0, "valence_spin_splitting_coefficient_α_eV_Å": 0, "conduction_spin_splitting_meV": 0, "conduction_spin_splitting_coefficient_α_eV_Å": 0}, "ground_state": {"method": "r²SCAN+rVV10", "program": "dft", "energy_above_hull_meV_per_atom": 2, "magnetic_order": "none"}, "notes_on_the_results": {"notes": ["Without the coupling, neither edge is a threefold level that lies clear of the other bands, so no split-off energy is given."]}, "run_times": {"this_property": ["r²SCAN single point (48 atoms, 8 k-points): 29 s on 4 vCPUs (AMD EPYC).", "r²SCAN single point (48 atoms, 40 k-points): 20 s on 16 vCPUs (AMD EPYC).", "r²SCAN single point with band energies, 2 runs (48 atoms, 8 k-points): 24 s (bands at 19 k-points) and 32 s (bands at 34 k-points) on 16 vCPUs (AMD EPYC).", "r²SCAN+SOC single point with band energies (48 atoms, 8 k-points, with a search for the band edges over many further k-points): 72 s on 16 vCPUs (AMD EPYC).", "Together these used 41 vCPU-minutes."]}}